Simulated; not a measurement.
{"formula": "SmPtSn", "space_group": "P-62m", "property": "electron–phonon coupling and superconductivity", "method": {"name": "Harmonic phonons and their coupling to the electrons by linear response in r²SCAN, without spin–orbit coupling, and then the isotropic Eliashberg equations, with an assumed μ* of 0.13, the conventional value (arXiv:cond-mat/9604124), which we take at the phonons' root mean square energy", "program": "our DFT code", "known_error": "In our tests on 39 superconductors it gave 0.3 to 5.5 times the measured transition temperature, and typically 1.3 times, on 20 its λ was typically 1.5 times the value inferred from experiment, and a few metals that hardly superconduct, or don't, got transitions of up to 12 K, but no crystal in those tests has 4f moments."}, "notes": ["The mesh of phonons stands for a supercell 12 Å wide. The electrons' smearing of 0.4 eV, with which the phonons were calculated, can hide a weak charge-density wave. For the sums over the Fermi surface, the phonons and their coupling were interpolated onto a much denser mesh.", "The 4f moments of Sm, which would break the pairs and could remove any transition, are left out. Spin–orbit coupling is left out, which may matter with Pt.", "A transition temperature of zero means that none was found down to 0.1 K.", "The remaining notes are on the crystal's structure and ground state.", "Sm is calculated as trivalent, with its 4f electrons held in the core, so their moment and levels are left out. Its PAW file is pslibrary's, regenerated with an added f projector that was set by agreement with VASP.", "The ground state's values with spin–orbit coupling are our DFT code's without it, plus the changes that VASP finds in r²SCAN, since our DFT code can't add it with our PAW files that hold 4f electrons in the core."], "values": {"electron_phonon_coupling_lambda": 0.2, "lambda_by_the_element_that_moves": {"Sm": 0.06, "Pt": 0.09, "Sn": 0.04}, "three_lowest_branches_share_of_lambda_percent": 32, "most_strongly_coupled_share_of_the_zone_that_gives_half_of_lambda_percent": 34, "superconducting_temperature_without_4f_moments_K": 0.0, "superconducting_temperature_at_other_mu_star_without_4f_moments_K": {"0.10": 0, "0.16": 0}, "superconducting_temperature_anisotropic_without_4f_moments_K": 0.0, "sommerfeld_coefficient_with_phonon_enhancement_mJ_per_K2_per_mol_of_formula_units": 2.4, "states_of_both_spins_at_fermi_level_per_eV_per_atom": 0.29, "plasma_energy_eV": 2.7, "root_mean_square_fermi_speed_1e6_m_per_s": 0.46, "coupling_weighted_logarithmic_mean_phonon_energy_meV": 10, "coupling_weighted_root_mean_square_phonon_energy_meV": 12, "lambda_times_mean_square_phonon_energy_meV2": 27, "phonon_energy_below_which_half_of_lambda_lies_meV": 10, "highest_phonon_energy_meV": 22}, "structure": {"cell": {"a": 7.547, "c": 4.083}, "sites": [["Sm", "3f", 0.4083, 0, 0], ["Pt", "1a", 0, 0, 0], ["Pt", "2d", "1/3", "2/3", 0.5], ["Sn", "3g", 0.7449, 0, 0.5]], "relaxed_in": "r²SCAN", "starting_structure": "a calculated one from the Materials Project"}, "ground_state": {"method": "r²SCAN", "program": "our DFT code", "energy_above_hull_meV_per_atom": 0, "magnetic_order_without_4f_moments": "none"}, "notes_on_the_results": {"notes": ["With an eighth of the points on the mesh for the Fermi surface, λ comes out 2% higher. The full mesh's density of states is within 3% of the converged one. The phonons' own mesh wasn't refined. At q = (0, 0, 0.5) and q = (0.5, 0, 0.5) in the reciprocal axes of the cell that is given, where a distortion would double the primitive cell, the phonons are merely interpolated, so an instability there could be missed."]}, "run_times": {"this_property": ["Our DFT code, r²SCAN single point, 2 runs (9 atoms): 16 s (54 k-points) and 49 s (588 k-points) on 4 vCPUs (Intel Xeon).", "Our DFT code, r²SCAN relaxation (9 atoms, 225 k-points, 2 steps): 28 s on 4 vCPUs (Intel Xeon).", "Our DFT code, r²SCAN DFPT electron–phonon coupling with its ground state, Boltzmann resistivity and Eliashberg equations (9 atoms, 324 k-points, 12-point q-mesh, 6,144-point fine k- and q-mesh): 13 min on 60 vCPUs (Intel Xeon).", "Together these used 13 vCPU-hours."]}}